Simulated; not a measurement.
{"formula": "C8H30N4O24Sc2", "space_group": "P-1", "property": "effective masses", "method": {"name": "r²SCAN+rVV10 without spin–orbit coupling or phonons, as the bare bands' conductivity masses, averaged over each edge's carriers at 300 K", "program": "The DFT code and BoltzTraP2 26.3.1"}, "notes": ["A carrier's mass is the harmonic mean over directions.", "The distance to the next band is the least at one k-point, among the states within 0.1 eV of the edge.", "A density-of-states mass gives the effective density of states at 300 K, and can lie under the conductivity mass where a band isn't parabolic.", "Values are capped at 50 mₑ. A heavier mass is only rough, and the interpolation's noise can make it far too light.", "Coordinates of k are in the reciprocal axes of the conventional cell.", "The remaining notes are on the crystal's structure and ground state.", "In a crystal of molecules, the gap in r²SCAN+rVV10 was typically 35 to 45% narrower than by G₀W₀ in our tests."], "values": {"electron_mass_mₑ": 12, "electron_masses_by_direction_mₑ": {"at 3° from b": 6.3, "at 7° from the normal to the bc plane": 10, "normal to the ab plane": "over 50"}, "electron_density_of_states_mass_mₑ": 7.8, "effective_density_of_conduction_states_at_300_K_per_cm3": 5.4e+20, "conduction_bottom_at": "zone-boundary point k = (0.5, 0.5, 0)", "distance_to_the_next_conduction_band_eV": 0.02, "hole_mass_mₑ": 15, "hole_masses_by_direction_mₑ": {"at 2° from [110]": 6.5, "at 10° from [1−10]": 21, "normal to the ab plane": "over 50"}, "hole_density_of_states_mass_mₑ": 13, "effective_density_of_valence_states_at_300_K_per_cm3": 1.2e+21, "valence_top_at": "near k = (0.21, 0.44, 0.43)", "distance_to_the_next_valence_band_eV": 0.01}, "structure": {"cell": {"a": 7.513, "b": 9.183, "c": 9.665, "alpha": 85.24, "beta": 83.2, "gamma": 69.34}, "sites": [["N", "2i", 0.0321, 0.2437, 0.1277], ["N", "2i", 0.2708, 0.1453, 0.7972], ["H", "2i", 0.0111, 0.6178, 0.1794], ["H", "2i", 0.0993, 0.8565, 0.4059], ["H", "2i", 0.0806, 0.5239, 0.5993], ["H", "2i", 0.1294, 0.7888, 0.5824], ["H", "2i", 0.1826, 0.5979, 0.2663], ["H", "2i", 0.1796, 0.9601, 0.0817], ["H", "2i", 0.2326, 0.3545, 0.3797], ["H", "2i", 0.2634, 0.2596, 0.5465], ["H", "2i", 0.3183, 0.509, 0.6177], ["H", "2i", 0.3697, 0.9139, 0.4648], ["H", "2i", 0.3932, 0.8913, 0.1147], ["H", "2i", 0.3807, 0.3784, 0.8761], ["H", "2i", 0.4122, 0.869, 0.8259], ["H", "2i", 0.4399, 0.7348, 0.7223], ["H", "2i", 0.455, 0.7534, 0.3527], ["Sc", "2i", 0.3039, 0.6524, 0.9945], ["C", "2i", 0.1941, 0.7712, 0.4745], ["C", "2i", 0.222, 0.504, 0.5431], ["C", "2i", 0.2967, 0.3484, 0.4768], ["C", "2i", 0.3863, 0.791, 0.4563], ["O", "2i", 0.0012, 0.8434, 0.9552], ["O", "2i", 0.0893, 0.6192, 0.8662], ["O", "2i", 0.1517, 0.5834, 0.1732], ["O", "2i", 0.1679, 0.1016, 0.7335], ["O", "2i", 0.1679, 0.1968, 0.1967], ["O", "2i", 0.2109, 0.6208, 0.4334], ["O", "2i", 0.2304, 0.2883, 0.8172], ["O", "2i", 0.2838, 0.8624, 0.0984], ["O", "2i", 0.4038, 0.765, 0.8205], ["O", "2i", 0.4212, 0.0488, 0.8427], ["O", "2i", 0.4495, 0.4381, 0.91], ["O", "2i", 0.5014, 0.6966, 0.5603]], "relaxed_in": "r²SCAN+rVV10", "starting_structure": "a measured one from the Crystallography Open Database"}, "ground_state": {"method": "r²SCAN+rVV10", "program": "dft", "energy_above_hull_meV_per_atom": 382, "magnetic_order": "none"}, "notes_on_the_results": {"notes": ["Electrons, whose edge lies at the zone-boundary point k = (0.5, 0.5, 0): 6.34 mₑ at 3° from b, 10.5 at 7° from the normal to the bc plane and 140 normal to the ab plane, with a harmonic mean of 11.5. Their density-of-states mass, with all bands and valleys, is 7.75 mₑ. At the edge's own wavevector, the next band lies 0.10 eV higher. Among the states within 0.1 eV of the edge, that vertical distance falls to about 0.02 eV.", "Holes, whose edge lies at a point near k = (0.21, 0.44, 0.43): 6.50 mₑ at 2° from [110], 20.7 at 10° from [1−10] and 740 normal to the ab plane, with a harmonic mean of 14.7. Their density-of-states mass, with all bands and valleys, is 13.0 mₑ. At the edge's own wavevector, the next band lies 0.18 eV lower. Among the states within 0.1 eV of the edge, that vertical distance falls to about 0.01 eV."], "on_the_method": {"known_error": "We have no test on crystals of molecules or on bands as narrow as its electrons' and holes', whose masses depend strongly on the functional, and whose real carriers often hop as small polarons."}}, "run_times": {"this_property": ["r²SCAN+rVV10 single point with band energies, 6 runs (68 atoms, 18 k-points): from 8 s (bands at 1 k-point) to 1.9 min (bands at 320 k-points) on 16 vCPUs, summing to 5.1 min.", "BoltzTraP2, band interpolation and Boltzmann transport (68 atoms, 9 bands, 371 irreducible k-points): 5 s on 4 vCPUs (AMD EPYC).", "Together these used 82 vCPU-minutes."]}}